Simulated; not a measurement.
{"formula": "C18H14OS2", "space_group": "P-1", "property": "relaxed structure and formation energy", "method": {"name": "r²SCAN+rVV10", "program": "dft", "known_error": "On molecular and organic crystals with hydrogen in our tests, none with a Hubbard U, it put 14 formation energies 0.1 eV per atom below their measured enthalpies, and made volumes 5% too small, on average. Its competing phases and elements may have used any of our builds. Put on one zero, their energies agreed within 0.13 meV per atom in nine of ten, but about one magnetic run in fifty ended in another state."}, "notes": ["The hull is built from a list of measured and predicted phases of these elements, in the same method. Most of those were relaxed by a learned potential and then loosely by DFT, which in a few left the potential's cell as it was.", "The formation energy leaves out zero-point energy, which matters with so much hydrogen.", "The cohesive energy is relative to free atoms, and not to free molecules.", "An organic compound can lie far above the hull and still keep, since its bonds change only over high barriers.", "The groups are judged by their atoms' distances, and leave out bonds to metals.", "A label such as C1 counts that element's sites, in the structure's order.", "The formation energy is relative to graphite, H₂ molecules, O₂ molecules and orthorhombic S₈.", "Our list of phases has no other structure of this formula, so none was compared.", "In a crystal of molecules, the gap in r²SCAN+rVV10 was typically 35 to 45% narrower than by G₀W₀ in our tests."], "values": {"formation_energy_eV_per_atom": -0.021, "energy_above_hull_meV_per_atom": 181, "cohesive_energy_eV_per_atom": 5.18, "band_gap_eV": 2.6, "gap_is_direct": false, "least_direct_gap_eV": 2.64, "density_g_per_cm3": 1.47, "volume_Å3_per_atom": 10.02, "magnetic_order": "none", "covalent_groups_of_non_metals_per_formula_unit": {"C18H14OS2": 1}, "dimensions_of_bonding": 0, "is_polar": false, "nearest_neighbours_Å": {"C–H": 1.08, "C–C": 1.37, "C–O": 1.37, "C–S": 1.71}, "neighbours": {"C1 and C13": "2 C at 1.38 to 1.46 Å (129 to 130° apart) and 1 S at 1.73 Å", "C2, C10, C11 and C18": "3 C at 1.38 to 1.49 Å", "C3 and C15": "3 H at 1.09 to 1.10 Å and 1 C at 1.49 Å", "C4, C7, C8, C12, C14 and C17": "1 H at 1.08 Å and 2 C at 1.37 to 1.42 Å (C–C–C 114 to 121°)", "C5 and C6": "2 C at 1.38 to 1.43 Å and 1 O at 1.37 to 1.38 Å", "C9 and C16": "1 H at 1.08 Å, 1 C at 1.37 Å and 1 S at 1.71 Å (C–C–S 111°)", "H1, H2, H3, H4, H5, H6, H7, H8, H9, H10, H11, H12, H13 and H14": "1 C at 1.08 to 1.10 Å", "O": "2 C at 1.37 and 1.38 Å (107° apart)", "S1 and S2": "2 C at 1.71 to 1.73 Å (92 to 93° apart)"}, "lowest_mixture_of_other_formulas": [{"formula": "CH4", "space_group": "I-43m", "share_of_atoms": 0.429, "formation_energy_eV_per_atom": -0.258, "structure_is_from": "the Materials Project"}, {"formula": "C", "share_of_atoms": 0.429}, {"formula": "H2O", "space_group": "R-3", "share_of_atoms": 0.086, "formation_energy_eV_per_atom": -1.067, "structure_is_from": "the Materials Project"}, {"formula": "S", "share_of_atoms": 0.057}], "energy_above_that_mixture_meV_per_atom": 181}, "structure": {"cell": {"a": 9.321, "b": 9.677, "c": 10.172, "alpha": 63.68, "beta": 65.28, "gamma": 62.19}, "sites": [["C", "2i", 0.0316, 0.0032, 0.2643], ["C", "2i", 0.032, 0.161, 0.1751], ["C", "2i", 0.0671, 0.7223, 0.9384], ["C", "2i", 0.0627, 0.4774, 0.6572], ["C", "2i", 0.0619, 0.084, 0.7279], ["C", "2i", 0.0894, 0.3136, 0.6919], ["C", "2i", 0.1465, 0.1987, 0.1999], ["C", "2i", 0.1868, 0.5107, 0.6681], ["C", "2i", 0.2301, 0.0741, 0.3044], ["C", "2i", 0.2161, 0.0364, 0.7507], ["C", "2i", 0.2323, 0.1849, 0.7333], ["C", "2i", 0.3296, 0.3844, 0.7121], ["C", "2i", 0.3506, 0.8773, 0.7607], ["C", "2i", 0.3542, 0.2208, 0.7451], ["C", "2i", 0.4059, 0.8155, 0.0086], ["C", "2i", 0.422, 0.3709, 0.3046], ["C", "2i", 0.4301, 0.363, 0.1705], ["C", "2i", 0.4412, 0.7793, 0.8676], ["H", "2i", 0.0024, 0.6378, 0.026], ["H", "2i", 0.0489, 0.4258, 0.3754], ["H", "2i", 0.0842, 0.7868, 0.9927], ["H", "2i", 0.1666, 0.3153, 0.1402], ["H", "2i", 0.1928, 0.6495, 0.885], ["H", "2i", 0.1717, 0.6369, 0.6431], ["H", "2i", 0.3233, 0.0725, 0.3424], ["H", "2i", 0.3008, 0.9299, 1.0156], ["H", "2i", 0.3362, 0.4638, 0.3602], ["H", "2i", 0.3747, 0.7169, 0.1103], ["H", "2i", 0.3473, 0.4572, 0.0994], ["H", "2i", 0.4227, 0.4158, 0.7199], ["H", "2i", 0.4651, 0.1237, 0.7785], ["H", "2i", 0.4839, 0.1746, 0.9874], ["O", "2i", 0.016, 0.7471, 0.3092], ["S", "2i", 0.1737, 0.9054, 0.3731], ["S", "2i", 0.4273, 0.7952, 0.6141]], "relaxed_in": "r²SCAN+rVV10", "before_relaxation": {"source": "a measured one from the Crystallography Open Database", "space_group": "P-1", "cell": {"a": 9.47, "b": 9.754, "c": 10.458, "alpha": 64.77, "beta": 67.79, "gamma": 62.74}, "sites": [["C", "2i", 0.026, 0.0035, 0.2615], ["C", "2i", 0.0282, 0.1546, 0.1737], ["C", "2i", 0.0651, 0.7394, 0.9382], ["C", "2i", 0.0658, 0.4753, 0.6576], ["C", "2i", 0.0689, 0.0834, 0.7289], ["C", "2i", 0.0947, 0.3136, 0.6904], ["C", "2i", 0.1407, 0.1918, 0.1998], ["C", "2i", 0.1885, 0.5109, 0.6629], ["C", "2i", 0.2196, 0.0753, 0.302], ["C", "2i", 0.2215, 0.0409, 0.7451], ["C", "2i", 0.2386, 0.19, 0.724], ["C", "2i", 0.3335, 0.3902, 0.697], ["C", "2i", 0.3545, 0.8814, 0.7585], ["C", "2i", 0.3606, 0.229, 0.7283], ["C", "2i", 0.4043, 0.8239, 0.0009], ["C", "2i", 0.4268, 0.3641, 0.2957], ["C", "2i", 0.4351, 0.3551, 0.169], ["C", "2i", 0.4399, 0.7872, 0.8646], ["H", "2i", 0.0083, 0.6706, 0.0137], ["H", "2i", 0.0307, 0.4442, 0.3667], ["H", "2i", 0.0779, 0.804, 0.9783], ["H", "2i", 0.1582, 0.2895, 0.1499], ["H", "2i", 0.1706, 0.6739, 0.8962], ["H", "2i", 0.1736, 0.6185, 0.6431], ["H", "2i", 0.2958, 0.0836, 0.3314], ["H", "2i", 0.3228, 0.93, 0.9957], ["H", "2i", 0.3518, 0.4488, 0.3329], ["H", "2i", 0.3651, 0.745, 0.0825], ["H", "2i", 0.3658, 0.4342, 0.1081], ["H", "2i", 0.4138, 0.4187, 0.6989], ["H", "2i", 0.4577, 0.1486, 0.7515], ["H", "2i", 0.4978, 0.1796, 0.9881], ["O", "2i", 0.0115, 0.7489, 0.3052], ["S", "2i", 0.1643, 0.9097, 0.3718], ["S", "2i", 0.4287, 0.7995, 0.6188]]}}, "measured": ["Measured at an unlisted temperature: a = 9.470 Å, b = 9.754 Å, c = 10.458 Å, α = 64.77°, β = 67.79° and γ = 62.74° (Zeitschrift für Kristallographie - New Crystal Structures 227, 235, 2012; COD 8103374). The relaxed volume is 7.3% smaller. In the measured cell, the relaxed fractional coordinates put every atom but H within 0.16 Å of its measured place, and every H within 0.33 Å. A measured place of H is often rough, above all where it was found with X-rays, which hardly see H and put it too near the atom that it is bonded to."], "notes_on_the_results": {"notes": ["DFT reaches this structure both by itself and after a learned potential has taken the relaxation's first steps. No distortion of lower symmetry was looked for, except any that an order of spins or orbitals brings, so the crystal may be unstable against one.", "Its volume ends 7% smaller than in the measured structure from which it began. The calculation leaves out thermal and zero-point expansion.", "The strongest bonds, judged by their lengths, form separate C₁₈H₁₄OS₂ groups, and the shortest contact between those is H–H at 2.36 Å. Between atoms other than H it is C–C at 3.33 Å.", "No moments survive from a start with parallel spins.", "The band gap is indirect, from the zone-boundary point k = (0.5, 0, 0.5) to the zone-boundary point k = (0.5, 0.5, 0.5). The least direct gap lies at a point near k = (0.52, 0.56, 0.32). Here k is in the reciprocal axes of the conventional cell."]}, "run_times": {"relaxation_and_ground_state": ["The learned potential PET-MAD, first guess at the structure, which DFT may not use (70 atoms): 82 s on 4 vCPUs (AMD EPYC).", "r²SCAN+rVV10 single point, 2 runs (70 atoms, 12 k-points, spin-polarised): 12 s each on 16 vCPUs (AMD EPYC).", "r²SCAN+rVV10 relaxation, 4 runs (70 atoms): from 12 s (3×3×3 k-mesh, 2 steps) to 32 s (60 k-points, 2 steps) on 16 vCPUs, summing to 98 s.", "r²SCAN+rVV10 single point with band energies, 3 runs (70 atoms, 3×3×3 k-mesh): from 37 s (bands at 47 k-points) to 56 s (bands at 98 k-points) on 16 vCPUs (Intel Xeon), summing to 2.3 min.", "Together these used 75 vCPU-minutes."]}}